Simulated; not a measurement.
{"formula": "ZrPtZn5", "space_group": "P4/mmm", "property": "surface energy and work function", "of": {"face": "(0 0 1)", "termination": "half a plane of Pt, with 2 Zn at 1.36 Å beneath it as cut"}, "method": {"name": "r²SCAN on a slab", "program": "dft", "known_error": "In our r²SCAN tests, work functions were 0.2 eV too low on average and up to 0.7 (37 faces of 16 crystals), and five elements' mean surface energies within 21% of measurement; compounds' are untested."}, "notes": ["The surface stress is rough: in our test on one face of a metal, it went from 0.8 to 1.9 N/m with the mesh and the thickness.", "The cut leaves half of one plane on each side, and a face that ends in a whole plane can have very different values.", "The cut breaks 21.7 Pt–Zn (2.54 Å), 10.9 Zn–Zn (2.72 Å) and 5.4 Zr–Pt (3.16 Å) bonds per nm², for the two new faces together.", "The slab is bare and stoichiometric. A learned potential (PET-OMat) chose its cut and starting positions, from which r²SCAN relaxed it. A reconstruction may have been missed, and no other thickness was tried.", "The values leave out spin–orbit coupling."], "structure": {"cell": {"a": 4.293, "c": 6.323}, "sites": [["Zr", "1a", 0, 0, 0], ["Pt", "1b", 0, 0, 0.5], ["Zn", "1c", 0.5, 0.5, 0], ["Zn", "4i", 0, 0.5, 0.285]], "relaxed_in": "r²SCAN", "starting_structure": "a calculated one from the Alexandria database", "slab": {"atoms": 42, "thickness_A": 19.0, "surface_cell": {"a": 6.07, "b": 6.07, "gamma": 90.0}}}, "values": {"surface_energy_J_per_m2": 1.37, "work_function_eV": 4.15, "tensile_surface_stress_averaged_over_directions_N_per_m": 1.5, "outer_atoms_move_out_from_slab_middle_A": {"Pt": -0.43}}, "ground_state": {"method": "r²SCAN", "program": "dft", "energy_above_hull_meV_per_atom": 25, "magnetic_order": "none"}, "notes_on_the_results": {"notes": ["Another cut of this face gives 1.43 J/m², as the mean of its two sides."]}, "run_times": {"this_property": ["The learned potential PET-OMat, first guess at the structure, which DFT may not use (7 atoms): 8 s on 4 vCPUs (AMD EPYC).", "The learned potential PET-OMat, screening and relaxations of candidate slabs, 3 runs (at most 112 atoms): from 56 s (1 face) to 6.1 min (13 faces) on 16 vCPUs, summing to 8.6 min.", "r²SCAN relaxation in a fixed cell, 4 runs (cell with vacuum): from 24 s (21 atoms, 81 k-points, 4 steps) to 4.0 min (56 atoms, 30 k-points, 5 steps) on 16 vCPUs, summing to 6.6 min.", "r²SCAN relaxation in a fixed cell (28 atoms, 54 k-points, cell with vacuum, 4 steps): 84 s on 4 vCPUs (AMD EPYC 9R45).", "r²SCAN single point, 6 runs: from 15 s (7 atoms, 1,859 k-points) to 2.7 min (28 atoms, 117 k-points, cell with vacuum) on 4 vCPUs, summing to 8.1 min.", "r²SCAN single point, 4 runs: from 19 s (21 atoms, 169 k-points, cell with vacuum) to 2.0 min (56 atoms, 63 k-points, cell with vacuum) on 16 vCPUs, summing to 3.4 min.", "Together these used 5.6 vCPU-hours.", "These runs were for 5 cuts of its faces together."]}}